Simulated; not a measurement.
{"formula": "YMg4Ag", "space_group": "Pmma", "property": "optical response and colour of a metal", "method": {"name": "r²SCAN", "program": "dft", "known_error": "In our tests on 21 metals, its reflectance near 633 nm missed the measured one by 4 percentage points in the median, but by 19 to 28 in copper, TiN and AuAl₂, and in an earlier test by 38 in VN."}, "notes": ["The spectrum is that of independent particles, without local fields or spin–orbit coupling. The free electrons' damping isn't calculated, but taken as 0.1 eV. The transitions between bands are smeared by 0.1 eV, and their lifetimes, which would smooth peaks and dips, are left out.", "A reflectance is a flat surface's at normal incidence, and the colour is that of its mirror reflection in daylight. They and ε are means over polarisations. The film is free-standing and has that mean ε, and the sunlight is AM1.5G. The sphere is far smaller than the wavelength, and a value for a range is a mean over photon energy.", "The lowest plasmon is taken as the first energy at which ε₁ rises through zero with an ε₂ under 2, or under 5 if that zero is sharp. The strongest peak of energy loss can lie far higher. Over 8 eV ε₁ often grazes zero, so the plasmon can be many eV wide, and another zero could have counted. Its energy hasn't been tested against measurement."], "structure": {"cell": {"a": 8.664, "b": 4.179, "c": 7.694}, "sites": [["Y", "2e", 0.25, 0, 0.3921], ["Mg", "2a", 0, 0, 0], ["Mg", "2f", 0.25, 0.5, 0.0571], ["Mg", "4j", 0.0545, 0.5, 0.689], ["Ag", "2e", 0.25, 0, 0.7905]], "relaxed_in": "r²SCAN", "starting_structure": "a calculated one from the Alexandria database"}, "values": {"unscreened_plasma_energy_of_free_electrons_eV": 4.03, "least_unscreened_plasma_energy_over_polarisations_eV": 3.38, "polarisation_of_plasmon_and_onset": "along b", "lowest_plasmon_eV": 10.4, "interband_onset_eV": null, "reflectance_percent": {"450 nm": 67, "550 nm": 71, "633 nm": 72, "650 nm": 72}, "permittivity_at_633_nm": {"ε1": -16, "ε2": 19}, "interband_ε2": {"0.5 eV": 70, "0.75 eV": 50, "1 eV": 47, "1.25 eV": 43, "1.5 eV": 34, "2 eV": 18, "3 eV": 7.6, "5 eV": 3.0}, "plasmonic_quality_−ε1/ε2_at_633_nm": 0.84, "colour_CIELAB": {"L*": 88, "a*": 0, "b*": 3, "C*": 3}, "sunlight_absorbed_by_an_opaque_piece_percent": 29, "daylight_through_a_10_nm_film_percent": 25, "width_of_hyperbolic_range_eV": 0.0, "absorption_of_a_small_sphere_in_water_um2_per_um3": {"400 to 700 nm": 18, "700 to 1350 nm": 3.5}, "mean_interband_ε2_from_800_to_2500_nm": 46}, "ground_state": {"method": "r²SCAN", "program": "dft", "energy_above_hull_meV_per_atom": 23, "magnetic_order": "none"}, "notes_on_the_results": {"notes": ["The free electrons' plasma energy is 4.03 eV (3.8 along a, 4.8 along b and 3.4 along c). The plasmon is given for light polarised along b, where the crystal conducts best. With the transitions between bands, the lowest plasmon lies at 10.40 eV, where that polarisation's ε₁ rises through zero and ε₂, with the free electrons' part, is 0.39.", "For light polarised along b, the ε₂ of the transitions between bands is already over 1 at 0.3 eV, the lowest energy that is looked at, so no onset is given. A clear window, in which it stays under 1 just above the plasmon, is looked for only where the plasmon lies under 5 eV.", "At 633 nm, depending on the polarisation, it reflects 75% along a, 75% along b and 67% along c, a contrast of 8 points.", "The absorption of a small sphere of it in water has no strong, clear peak between 0.5 and 5 eV, but rises to 172 μm² per μm³ by 5 eV. The sphere's plasmon needs ε₁ near −3.5 and a small ε₂.", "From 0.87 eV to 0.98 eV, ε₁ is negative for one polarisation and positive for another. But to count as hyperbolic it has to be larger in size than ε₂ in both, and no such range is 0.05 eV wide. Within that stretch it comes nearest at 0.92 eV, where ε is −5.9 + 43i along a, −20 + 46i along b and 1.0 + 53i along c.", "The remaining notes are on the crystal's structure and ground state.", "The crystal lies 23 meV per atom above another structure of this formula, one built by analogy with a form of LaMg₄Cu, in space group P-62m."]}, "run_times": {"this_property": ["r²SCAN single point with independent-particle optics (12 atoms, 224 k-points, 112-point k-mesh for the optics, 160 bands, k·p interpolation between the k-points): 2.8 min on 4 vCPUs (Intel Xeon)."]}}